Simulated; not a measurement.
{"formula": "K2NaSnAs2", "space_group": "Ibam", "property": "electric field gradients and quadrupole couplings", "method": {"name": "r²SCAN+rVV10", "program": "dft", "known_error": "In our tests on 74 crystals, 83 quadrupole couplings of various elements lay typically 10% from the measured ones, and within 25% four times in five, though small ones can be far off."}, "notes": ["The gradients are for atoms at rest. Vzz is the tensor's principal value of largest size. A coupling is the size of eQVzz/h, for the isotope's tabulated quadrupole moment Q (Stone, IAEA, INDC(NDS)-0833, 2021).", "Spin–orbit coupling is left out, which can move the gradients at and beside Sn. In our tests it moved some heavy elements' by next to nothing, and Bi's in Bi₂Se₃ by over half."], "caution": "Some of these results are doubtful; see the notes after them.", "structure": {"cell": {"a": 6.771, "b": 15.311, "c": 6.883}, "sites": [["K", "8j", 0.2389, 0.1759, 0], ["Na", "4a", 0, 0, 0.25], ["Sn", "4b", 0.5, 0, 0.25], ["As", "8j", 0.2282, 0.3962, 0]], "relaxed_in": "r²SCAN+rVV10", "starting_structure": "a calculated one from the Alexandria database"}, "values": {"sites": {"K": {"Vzz_1e21_V_per_m2": -0.68, "asymmetry": 0.73, "isotope": "39K", "quadrupole_coupling_size_MHz": 0.989, "highest_NQR_line_MHz": 0.537}, "Na": {"Vzz_1e21_V_per_m2": 0.46, "asymmetry": 0.06, "isotope": "23Na", "quadrupole_coupling_size_MHz": 1.16, "highest_NQR_line_MHz": 0.58}, "Sn": {"Vzz_1e21_V_per_m2": 1.44, "asymmetry": 0.47}, "As": {"Vzz_1e21_V_per_m2": -17.1, "asymmetry": 0.86, "Vzz_axis": "at 89° to its shortest bond (to Sn)", "isotope": "75As", "quadrupole_coupling_size_MHz": 129, "highest_NQR_line_MHz": 71.8}}}, "ground_state": {"method": "r²SCAN+rVV10", "program": "dft", "energy_above_hull_meV_per_atom": 83, "magnetic_order": "none"}, "notes_on_the_results": {"notes": ["By Löwdin's projections, As's p orbital along the axis of Vzz holds 1.65 electrons, and the two across it 1.28 each on average. These counts move charge from anions to cations, so they compare only between sites with like neighbours, and to about 0.03 electron. In our tests such counts followed large changes of a gradient, but not always those of about 10%.", "At K, Na and Sn, a coarser mesh of k-points may change the gradient by up to a quarter, or by 0.04 × 10²¹ V/m² where it is small.", "Where the asymmetry is near 1, Vzz's sign and axis say little."]}, "run_times": {"this_property": ["r²SCAN+rVV10 single point with electric field gradients, 2 runs (12 atoms): 19 s (256 k-points) and 20 s (600 k-points) on 16 vCPUs (Intel Xeon).", "r²SCAN+rVV10 single point (12 atoms, 256 k-points): 22 s on 16 vCPUs (Intel Xeon).", "Together these used 16 vCPU-minutes."]}}